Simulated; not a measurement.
{"formula": "MgZr5P6", "space_group": "C2/m", "property": "optical response and colour of a metal", "method": {"name": "r²SCAN", "program": "our DFT code", "known_error": "In our tests on 21 metals, its reflectance near 633 nm missed the measured one by 4 percentage points in the median, but by 19 to 28 in copper, TiN and AuAl₂, and in an earlier test by 38 in VN."}, "notes": ["The spectrum is that of independent particles, without local fields or spin–orbit coupling. The free electrons' damping isn't calculated, but taken as 0.1 eV. The transitions between bands are smeared by 0.1 eV, and their lifetimes, which would smooth peaks and dips, are left out.", "A reflectance is a flat surface's at normal incidence, and the colour is that of its mirror reflection in daylight. They and ε are means over polarisations. The film is free-standing and has that mean ε, and the sunlight is AM1.5G. The sphere is far smaller than the wavelength, and a value for a range is a mean over photon energy. The dip is the lowest clear local minimum from 390 to 750 nm, and its place is only rough.", "The lowest plasmon is taken as the first energy at which ε₁ rises through zero with an ε₂ under 2, or under 5 if that zero is sharp. The strongest peak of energy loss can lie far higher. Over 8 eV ε₁ often grazes zero, so the plasmon can be many eV wide, and another zero could have counted. Its energy hasn't been tested against measurement."], "values": {"unscreened_plasma_energy_of_free_electrons_eV": 4.42, "least_unscreened_plasma_energy_over_polarisations_eV": 3.72, "polarisation_of_plasmon_and_onset": "in the direction in which the crystal conducts best", "lowest_plasmon_eV": 18.45, "interband_onset_eV": null, "reflectance_percent": {"450 nm": 37, "550 nm": 37, "633 nm": 35, "650 nm": 35}, "permittivity_at_633_nm": {"ε1": 4.1, "ε2": 9.0}, "dip_in_reflectance": {"wavelength_nm": 640, "reflectance_percent": 35}, "interband_ε2": {"0.5 eV": 56, "0.75 eV": 42, "1 eV": 17, "1.25 eV": 11, "1.5 eV": 9.2, "2 eV": 8.9, "3 eV": 12, "5 eV": 10}, "colour_CIELAB": {"L*": 67, "a*": -2, "b*": -1, "C*": 2}, "sunlight_absorbed_by_an_opaque_piece_percent": 49, "daylight_through_a_10_nm_film_percent": 40, "width_of_hyperbolic_range_eV": 0.0, "absorption_of_a_small_sphere_in_water_um2_per_um3": {"400 to 700 nm": 15, "700 to 1350 nm": 11}, "mean_interband_ε2_from_800_to_2500_nm": 25}, "structure": {"cell": {"a": 6.49, "b": 11.231, "c": 6.491, "beta": 109.45}, "sites": [["Mg", "2a", 0, 0, 0], ["Zr", "2d", 0, 0.5, 0.5], ["Zr", "4g", 0, 0.3345, 0], ["Zr", "4h", 0, 0.164, 0.5], ["P", "4i", 0.2486, 0, 0.7533], ["P", "8j", 0.2491, 0.1658, 0.2501]], "relaxed_in": "r²SCAN", "starting_structure": "a calculated one from the Alexandria database"}, "ground_state": {"method": "r²SCAN", "program": "our DFT code", "energy_above_hull_meV_per_atom": 29, "magnetic_order": "none"}, "repeats": [{"of": "a metal's optical spectrum", "report": ["Where the record gives no value, any figure that this repeat has for it isn't a value either.", "Optical spectrum by independent particles, in VASP with r²SCAN, on the structure that r²SCAN relaxed in our DFT code, without local fields or spin–orbit coupling. It takes from our DFT code what the highest bands add to ε₁. The free electrons' damping isn't calculated, but taken as 0.1 eV. VASP smears the transitions by 0.25 eV, against 0.1 in our DFT code, so more of the lowest ones' absorption can show at 0.5 eV. VASP's usual k-meshes left some of the spectrum's values unsettled, so they are all from a denser run.", "The free electrons' plasma energy is 4.23 eV (4.9 at 45° from c, 4.0 along b and 3.7 at 26° from a). The plasmon is given for light polarised in the direction in which the crystal conducts best. That polarisation's ε₁ first rises through zero at 1.55 eV, but with an ε₂ of 6.9 that is too damped to count as a plasmon. The lowest zero that is sharp, or has little loss, is the plasmon at 18.52 eV.", "The transitions between bands give a mean ε₂ of 57 at 0.5 eV, 22 at 1 eV, 9.5 at 2 eV, 12 at 3 eV and 10 at 5 eV. Up to 8 eV, it has a peak of 12 at 3.2 eV. For light polarised in the direction in which the crystal conducts best, their ε₂ is already over 1 at 0.3 eV, the lowest energy that is looked at, so no onset is given. A clear window, in which it stays under 1 just above the plasmon, is looked for only where the plasmon lies under 5 eV.", "At 633 nm (1.96 eV) the mean ε is 3.8 + 9.7i, which carries no surface plasmon at this wavelength, so that the quality −ε₁/ε₂ counts as 0, and a flat surface reflects 36%, as a mean over polarisations. With the polarisation, the reflectance runs from 34 to 39%, a contrast of 5 points.", "It reflects 38% at 450 nm, 37% at 550 nm and 37% at 650 nm, with a dip to 36% at 590 nm. In daylight that is a lightness L* of 67, with a* = 0 (red is positive and green negative) and b* = −2 (yellow is positive and blue negative), for a chroma of 2.", "An opaque piece absorbs 49% of sunlight (AM1.5G), and a free film 10 nm thick, with its ε averaged over directions, would pass 40% of daylight.", "A sphere of it in water, far smaller than the wavelength, has a cross-section for absorption, in μm² for each μm³, of 15 from 400 to 700 nm and 11 from 700 to 1350 nm, as means over photon energy. Between 0.5 and 5 eV its most prominent peak is at 1.49 eV, where it is 18 and ε is −1.5 + 6.8i for the polarisation that absorbs most. By 5 eV it has risen further, to 43. The sphere's plasmon needs ε₁ near −3.5 and a small ε₂.", "From 800 to 2500 nm the transitions between bands give a mean ε₂ of 25. Within that range their ε₂ is 57 at 0.5 eV, 39 at 0.75 eV, 22 at 1 eV, 12 at 1.25 eV and 8.6 at 1.5 eV.", "From 5.34 eV to 5.43 eV, ε₁ is negative for one polarisation and positive for another, and that is the widest of several such stretches. But to count as hyperbolic it has to be larger in size than ε₂ in both, and no such range is 0.05 eV wide. Within that stretch it comes nearest at 5.39 eV, where ε is −0.12 + 10i along c and 0.15 + 10i perpendicular to the bc plane.", "These values are from the mean of the spectra on several k-meshes, whose plasma energies are 4.1, 4.3 and 4.3 eV."]}], "notes_on_the_results": {"notes": ["The free electrons' plasma energy is 4.42 eV (5.0 at 46° from c, 4.4 along b and 3.7 at 27° from a). The plasmon is given for light polarised in the direction in which the crystal conducts best. That polarisation's ε₁ first rises through zero at 1.59 eV, but with an ε₂ of 7.4 that is too damped to count as a plasmon. The lowest zero that is sharp, or has little loss, is the plasmon at 18.45 eV.", "Up to 8 eV, the mean ε₂ of the transitions between bands has a local peak of 13 at 3.1 eV. For light polarised in the direction in which the crystal conducts best, the ε₂ of the transitions between bands is already over 1 at 0.3 eV, the lowest energy that is looked at, so no onset is given. A clear window, in which it stays under 1 just above the plasmon, is looked for only where the plasmon lies under 5 eV.", "At 633 nm, depending on the polarisation, the reflectance runs from 32 to 36%, a contrast of 4 points.", "Between 0.5 and 5 eV, a small sphere of it in water absorbs with its most prominent peak at 1.60 eV, where its cross-section for each volume is 17 μm² per μm³ and ε is 0.20 + 7.4i for the polarisation that absorbs most. By 5 eV that cross-section has risen further, to 43. The sphere's plasmon needs ε₁ near −3.5 and a small ε₂.", "From 1.59 eV to 1.69 eV, ε₁ is negative for one polarisation and positive for another, and that is the widest of several such stretches. But to count as hyperbolic it has to be larger in size than ε₂ in both, and no such range is 0.05 eV wide. Within that stretch it comes nearest at 1.64 eV, where ε is −1.0 + 9.4i along b and 0.89 + 7.5i at 51° from c."]}, "run_times": {"this_property": ["Our DFT code, r²SCAN single point with independent-particle optics (12 atoms, 256 k-points, 128-point k-mesh for the optics, 142 bands, k·p interpolation between the k-points): 43 s on 16 vCPUs (AMD EPYC)."]}}